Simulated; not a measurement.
{"series": "Wet etching by HF, with 1 further water molecule: M(OH)₃–OM(OH)₃", "what_changes": "the element M", "about": "These values are gathered from the members' own records, and the series may have further members that aren't given here. A pair of members is compared in the methods that have both. The methods disagree on it if two put it in opposite orders, each by more than any stated margin, and it's otherwise too close to tell if one is within that margin. Signs are counted likewise. A percentage is null where the mean size is within the margin. Agreement between methods doesn't show that they're right.", "quantities": [{"quantity": "the free-energy barrier at 25 °C, in kJ/mol, as the largest rise from the separate reactants, their complex or an intermediate", "methods_and_checks": ["Each cluster is a free molecule, whose name gives the bond that breaks after a dash, or as atoms 1 and 2 of its SMILES, and one step's rate isn't a film's etch rate. The functionals' values are def2-TZVPD single points by PySCF 2.15.1, in SMD water unless another continuum is named, on B3LYP-D4's structures, which a learned potential proposed, and with B3LYP-D4's vibrations. Any CCSD(T) is Psi4 1.11's DLPNO, with MP2's correction to the basis limit and ωB97M-V's solvation. The separate reactants are the cluster alone, and the etchant with its waters, each at 1 mol/L but for water, which is pure. Every method's barrier is along the path whose top is the lowest found by ωB97M-V, though it may start from a minimum beside that path, and every method's highest free energy is on that same path, which needn't be the lowest by the other methods. These calculations missed their check against measurements. ωB97M-V's barriers are 13 kJ/mol (17%) off on average for molecules in water, and order 49 of 53 clearly different pairs rightly, but its differences are about as far off as the measured ones are large. Against films' etch rates it's 27 kJ/mol (30%) off for Si, Ge and their compounds, and 44 (54%) too low for metals' oxides. It orders only 24 of 35 clear pairs of films rightly, and wrongly makes nitride faster than silica in dilute HF, and Ge slower than Si in H₂O₂.", {"for": ["Sn(OH)₃–OSn(OH)₃", "Ti(OH)₃–OTi(OH)₃", "Zr(OH)₃–OZr(OH)₃", "Hf(OH)₃–OHf(OH)₃"], "about": "A metal starts with at most four neighbours here, fewer than it has in many solids, and so may react far more easily than its film. Its levels include its uptake of water, which is taken to be fast, so they aren't like for like with a nonmetal's. It can take up only the case's own few waters, which it shares with any second metal, so it may still have too few."}], "members": [{"member": "Si(OH)₃–OSi(OH)₃", "note": "Associative.", "ωB97M-V": 65.9, "PBE0-D3(BJ)": 67.9, "r²SCAN-D4": 57.6, "LC-ωPBE-D3(BJ)": 70.1, "CCSD(T)": 77.7, "ωB97M-V in C-PCM": 72.6}, {"member": "Ge(OH)₃–OGe(OH)₃", "note": "Associative.", "ωB97M-V": 35.3, "PBE0-D3(BJ)": 37.5, "r²SCAN-D4": 24.7, "LC-ωPBE-D3(BJ)": 40.2, "ωB97M-V in C-PCM": 38.1}, {"member": "Sn(OH)₃–OSn(OH)₃", "note": "Binding first.", "ωB97M-V": 54.2, "PBE0-D3(BJ)": 47.4, "r²SCAN-D4": 54.2, "LC-ωPBE-D3(BJ)": 54.4, "ωB97M-V in C-PCM": 64.7}, {"member": "Ti(OH)₃–OTi(OH)₃", "note": "Binding first.", "ωB97M-V": 59.4, "LC-ωPBE-D3(BJ)": 49.0, "ωB97M-V in C-PCM": 73.0}, {"member": "Zr(OH)₃–OZr(OH)₃", "note": "Binding first. Its record lists a doubt.", "PBE0-D3(BJ)": 49.4, "r²SCAN-D4": 55.2, "LC-ωPBE-D3(BJ)": 52.0, "ωB97M-V in C-PCM": 65.1}, {"member": "Hf(OH)₃–OHf(OH)₃", "note": "Binding first.", "ωB97M-V": 68.1, "PBE0-D3(BJ)": 61.6, "r²SCAN-D4": 64.4, "LC-ωPBE-D3(BJ)": 66.7, "ωB97M-V in C-PCM": 77.7}]}, {"quantity": "the path's highest free energy above the separate reactants at 25 °C, in kJ/mol", "methods_and_checks": ["Each cluster is a free molecule, whose name gives the bond that breaks after a dash, or as atoms 1 and 2 of its SMILES, and one step's rate isn't a film's etch rate. The functionals' values are def2-TZVPD single points by PySCF 2.15.1, in SMD water unless another continuum is named, on B3LYP-D4's structures, which a learned potential proposed, and with B3LYP-D4's vibrations. Any CCSD(T) is Psi4 1.11's DLPNO, with MP2's correction to the basis limit and ωB97M-V's solvation. The separate reactants are the cluster alone, and the etchant with its waters, each at 1 mol/L but for water, which is pure. Every method's barrier is along the path whose top is the lowest found by ωB97M-V, though it may start from a minimum beside that path, and every method's highest free energy is on that same path, which needn't be the lowest by the other methods. These calculations missed their check against measurements. ωB97M-V's barriers are 13 kJ/mol (17%) off on average for molecules in water, and order 49 of 53 clearly different pairs rightly, but its differences are about as far off as the measured ones are large. Against films' etch rates it's 27 kJ/mol (30%) off for Si, Ge and their compounds, and 44 (54%) too low for metals' oxides. It orders only 24 of 35 clear pairs of films rightly, and wrongly makes nitride faster than silica in dilute HF, and Ge slower than Si in H₂O₂.", {"for": ["Sn(OH)₃–OSn(OH)₃", "Ti(OH)₃–OTi(OH)₃", "Zr(OH)₃–OZr(OH)₃", "Hf(OH)₃–OHf(OH)₃"], "about": "A metal starts with at most four neighbours here, fewer than it has in many solids, and so may react far more easily than its film. Its levels include its uptake of water, which is taken to be fast, so they aren't like for like with a nonmetal's. It can take up only the case's own few waters, which it shares with any second metal, so it may still have too few."}], "members": [{"member": "Si(OH)₃–OSi(OH)₃", "ωB97M-V": 65.9, "PBE0-D3(BJ)": 67.9, "r²SCAN-D4": 57.6, "LC-ωPBE-D3(BJ)": 70.1, "CCSD(T)": 77.7, "ωB97M-V in C-PCM": 72.6}, {"member": "Ge(OH)₃–OGe(OH)₃", "ωB97M-V": 35.3, "PBE0-D3(BJ)": 37.5, "r²SCAN-D4": 24.7, "LC-ωPBE-D3(BJ)": 40.2, "ωB97M-V in C-PCM": 38.1}, {"member": "Sn(OH)₃–OSn(OH)₃", "ωB97M-V": -1.8, "PBE0-D3(BJ)": 4.0, "r²SCAN-D4": -9.0, "LC-ωPBE-D3(BJ)": 2.8, "ωB97M-V in C-PCM": -4.9}, {"member": "Ti(OH)₃–OTi(OH)₃", "ωB97M-V": 24.0, "LC-ωPBE-D3(BJ)": 20.8, "ωB97M-V in C-PCM": 32.4}, {"member": "Zr(OH)₃–OZr(OH)₃", "ωB97M-V": -11.1, "PBE0-D3(BJ)": -5.4, "r²SCAN-D4": -16.1, "LC-ωPBE-D3(BJ)": -8.4, "ωB97M-V in C-PCM": -20.7}, {"member": "Hf(OH)₃–OHf(OH)₃", "ωB97M-V": -11.0, "PBE0-D3(BJ)": -4.4, "r²SCAN-D4": -14.9, "LC-ωPBE-D3(BJ)": -7.3, "ωB97M-V in C-PCM": -21.8}]}, {"quantity": "the free energy of the whole reaction with the neutral reagent, between separate molecules with no explicit water at 25 °C, in kJ/mol", "methods_and_checks": ["Each cluster is a free molecule, whose name gives the bond that breaks after a dash, or as atoms 1 and 2 of its SMILES, and one step's rate isn't a film's etch rate. The functionals' values are def2-TZVPD single points by PySCF 2.15.1, in SMD water unless another continuum is named, on B3LYP-D4's structures, which a learned potential proposed, and with B3LYP-D4's vibrations. Any CCSD(T) is Psi4 1.11's DLPNO, with MP2's correction to the basis limit and ωB97M-V's solvation. The separate reactants are the cluster alone, and the etchant with its waters, each at 1 mol/L but for water, which is pure.", "Against eight measured equilibria, ωB97M-V's net reactions are 28 kJ/mol (109%) too favourable for the four in which HF replaces a borate's OH, and 6 (47%) off on average for the rest.", "Against the NBS tables (Wagman et al., J. Phys. Chem. Ref. Data 11, Suppl. 2, 1982), ωB97M-V in SMD hydrates a lone HF 14 kJ/mol (43%) too weakly, and a water 4 kJ/mol (16%) too strongly, which by itself makes the side with HF too high."], "members": [{"member": "Si(OH)₃–OSi(OH)₃", "ωB97M-V": -34.1, "PBE0-D3(BJ)": -32.7, "r²SCAN-D4": -37.0, "LC-ωPBE-D3(BJ)": -31.2, "CCSD(T)": -33.4, "ωB97M-V in C-PCM": -30.8}, {"member": "Ge(OH)₃–OGe(OH)₃", "ωB97M-V": -29.3, "PBE0-D3(BJ)": -27.7, "r²SCAN-D4": -31.4, "LC-ωPBE-D3(BJ)": -28.6, "CCSD(T)": -25.0, "ωB97M-V in C-PCM": -22.6}, {"member": "Sn(OH)₃–OSn(OH)₃", "ωB97M-V": -36.4, "PBE0-D3(BJ)": -34.4, "r²SCAN-D4": -37.4, "LC-ωPBE-D3(BJ)": -36.9, "CCSD(T)": -28.8, "ωB97M-V in C-PCM": -29.8}, {"member": "Ti(OH)₃–OTi(OH)₃", "ωB97M-V": -37.7, "PBE0-D3(BJ)": -33.2, "r²SCAN-D4": -36.6, "LC-ωPBE-D3(BJ)": -39.4, "CCSD(T)": -19.1, "ωB97M-V in C-PCM": -35.1}, {"member": "Zr(OH)₃–OZr(OH)₃", "ωB97M-V": -51.7, "PBE0-D3(BJ)": -47.3, "r²SCAN-D4": -50.2, "LC-ωPBE-D3(BJ)": -54.2, "CCSD(T)": -39.8, "ωB97M-V in C-PCM": -50.4}, {"member": "Hf(OH)₃–OHf(OH)₃", "ωB97M-V": -49.7, "PBE0-D3(BJ)": -47.3, "r²SCAN-D4": -50.1, "LC-ωPBE-D3(BJ)": -52.9, "CCSD(T)": -40.8, "ωB97M-V in C-PCM": -46.7}], "agreement": {"margin": 4.0, "all methods": {"on_each_member's_sign": {"agree": 6, "disagree": 0}, "on_each_pair's_order": {"agree": 8, "disagree": 4, "too_close_to_tell": 3}}, "PBE0-D3(BJ) against ωB97M-V": {"on_each_member's_sign": {"agree": 6, "disagree": 0}, "on_each_pair's_order": {"agree": 11, "disagree": 0, "too_close_to_tell": 4}, "mean_difference": 2.72, "mean_absolute_difference_as_percent_of_the_mean_size": 6.8, "mean_absolute_difference_in_changes_between_members_as_percent_of_their_mean_size": 15.2}, "r²SCAN-D4 against ωB97M-V": {"on_each_member's_sign": {"agree": 6, "disagree": 0}, "on_each_pair's_order": {"agree": 11, "disagree": 0, "too_close_to_tell": 4}, "mean_difference": -0.633, "mean_absolute_difference_as_percent_of_the_mean_size": 3.8, "mean_absolute_difference_in_changes_between_members_as_percent_of_their_mean_size": 20.1}, "LC-ωPBE-D3(BJ) against ωB97M-V": {"on_each_member's_sign": {"agree": 6, "disagree": 0}, "on_each_pair's_order": {"agree": 10, "disagree": 0, "too_close_to_tell": 5}, "mean_difference": -0.717, "mean_absolute_difference_as_percent_of_the_mean_size": 4.8, "mean_absolute_difference_in_changes_between_members_as_percent_of_their_mean_size": 25.8}, "CCSD(T) against ωB97M-V": {"on_each_member's_sign": {"agree": 6, "disagree": 0}, "on_each_pair's_order": {"agree": 9, "disagree": 1, "too_close_to_tell": 5}, "mean_difference": 8.67, "mean_absolute_difference_as_percent_of_the_mean_size": 21.8, "mean_absolute_difference_in_changes_between_members_as_percent_of_their_mean_size": 71.0}, "ωB97M-V in C-PCM against ωB97M-V": {"on_each_member's_sign": {"agree": 6, "disagree": 0}, "on_each_pair's_order": {"agree": 11, "disagree": 0, "too_close_to_tell": 4}, "mean_difference": 3.92, "mean_absolute_difference_as_percent_of_the_mean_size": 9.8, "mean_absolute_difference_in_changes_between_members_as_percent_of_their_mean_size": 24.5}}}]}